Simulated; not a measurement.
{"formula": "TaW", "space_group": "P4/nmm", "property": "Bader charges", "method": {"name": "r²SCAN, with Bader's analysis of the density", "program": "our DFT code", "known_error": "In our tests on over 100 crystals, our DFT code's and VASP's mean charges of an element differed by 0.01 e in the median, and by about 0.3 e at most, in perchlorates, where our DFT code's match a calculation with all the electrons."}, "notes": ["A Bader charge is not an oxidation state: in a salt it's usually smaller, and in an alloy it also counts how the atoms share the space.", "Our own script averages the atoms' charges, and gives any maximum of the density on a bond between two like atoms of a non-metal or metalloid to those atoms.", "Electrons between the atoms, as in an electride, count as an atom's unless the density has a maximum there.", "The values leave out spin–orbit coupling."], "structure": {"origin_choice": 2, "cell": {"a": 3.208, "c": 6.541}, "sites": [["Ta", "2c", 0.25, 0.25, 0.1316], ["W", "2c", 0.25, 0.25, 0.6177]], "relaxed_in": "r²SCAN", "starting_structure": "a calculated one from the Alexandria database"}, "values": {"mean_charges_e": {"Ta": 0.38, "W": -0.38}, "mean_basin_volumes_Å3": {"Ta": 16.0, "W": 17.7}}, "ground_state": {"method": "r²SCAN", "program": "our DFT code", "energy_above_hull_meV_per_atom": 24, "magnetic_order": "none"}, "notes_on_the_results": {"notes": ["The remaining notes are on the crystal's structure and ground state.", "The crystal lies 24 meV per atom above another structure of this formula, one from OQMD in space group Imma."]}, "run_times": {"this_property": ["Our DFT code, r²SCAN single point with Bader charges (4 atoms, 3,150 k-points): 25 s on 4 vCPUs (AMD EPYC)."]}}